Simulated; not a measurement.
{"formula": "CrNi6Rh2", "space_group": "C2/m", "property": "Bader charges", "method": {"name": "r²SCAN, with Bader's analysis of the density", "program": "our DFT code", "known_error": "In our tests on over 100 crystals, our DFT code's and VASP's mean charges of an element differed by 0.01 e in the median, and by about 0.3 e at most, in perchlorates, where our DFT code's match a calculation with all the electrons."}, "notes": ["Sites are numbered by element in the order of the structure's list, and are given only where an element's atoms differ by 0.05 e or more.", "A Bader charge is not an oxidation state: in a salt it's usually smaller, and in an alloy it also counts how the atoms share the space.", "Our own script averages the atoms' charges, and gives any maximum of the density on a bond between two like atoms of a non-metal or metalloid to those atoms.", "Electrons between the atoms, as in an electride, count as an atom's unless the density has a maximum there.", "The remaining notes are on the crystal's structure and ground state.", "r²SCAN puts the magnetic metals Cr, Fe and Co too low in energy beside many of their compounds, so one that has been made can seem unstable, most of all where that element is among its competing phases.", "r²SCAN can give a metal moments that are too large, or that the real one lacks, and can choose the wrong order."], "structure": {"cell": {"a": 10.817, "b": 3.562, "c": 5.717, "beta": 108.56}, "sites": [["Cr", "2a", 0, 0, 0], ["Ni", "4i", 0.1151, 0, 0.6734], ["Ni", "4i", 0.2251, 0, 0.3347], ["Ni", "4i", 0.3275, 0, 0.9992], ["Rh", "4i", 0.4439, 0, 0.6707]], "relaxed_in": "r²SCAN", "starting_structure": "a calculated one from the Alexandria database"}, "values": {"mean_charges_e": {"Cr": 0.93, "Ni": -0.01, "Rh": -0.45}, "charges_of_unlike_sites_e": {"Ni1": 0.03, "Ni2": 0.01, "Ni3": -0.06}, "mean_basin_volumes_Å3": {"Cr": 9.5, "Ni": 10.9, "Rh": 14.8}}, "ground_state": {"method": "r²SCAN", "program": "our DFT code", "energy_above_hull_meV_per_atom": 50, "magnetic_order": "ferrimagnetic"}, "run_times": {"this_property": ["Our DFT code, r²SCAN single point with Bader charges (9 atoms, 960 k-points, spin-polarised): 88 s on 16 vCPUs (AMD EPYC)."]}}